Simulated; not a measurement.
{"series": "Core levels after a step on bare Mo(110): WF₆ loses one F after another, the first as it arrives from the gas", "what_changes": "the number of ligands already lost", "about": "These values are gathered from the members' own records, and the series may have further members that aren't given here. A pair of members is compared in the methods that have both. The methods disagree on it if two put it in opposite orders, each by more than any stated margin, and it's otherwise too close to tell if one is within that margin. Signs are counted likewise. A percentage is null where the mean size is within the margin. Agreement between methods doesn't show that they're right.", "quantities": [{"quantity": "W 4f7/2 binding energy from the Fermi level, in eV", "methods_and_checks": ["Plane-wave PAW DFT in VASP 6.6.1, as the difference of total energies with and without a core hole, corrected on a surface for the hole's periodic images. Each functional takes the same structure, which r²SCAN+rVV10 in our DFT code relaxed, mostly from a learned potential's proposal. Each element's binding energies are tied to one measured line, so the functionals' agreement on their size shows little, and it's their changes between members that test them. The runs have a frozen core, and on our test molecules r²SCAN's 2p shifts of Al, Si, P and S were on average 6 to 7% larger than all-electron PySCF's, by up to 0.6 eV, and some metals' were off by as large a share or more. A small shift whose initial- and final-state parts nearly cancel can be off by a larger one. A member with unlike atoms of an element gives the sort that its note names. Unless the quantity names an element, that atom can be of another element from one member to the next, as the one that binds comes first. Outside metals each face has its own zero, its vacuum level, so a change of binding energy between faces includes that of their potentials, and spectra wouldn't show it as it stands. Members can differ in their site and coverage, and their own records have the known errors."], "members": [{"member": "0", "note": "4f7/2 of W in F5W, bonded to 5 F, and to 2 Mo of the surface; its own record has a doubt; its sort is unchecked against measurements", "r²SCAN": 32.88, "RPBE": 32.81, "PBEsol": 32.78}, {"member": "1", "note": "4f7/2 of W in F4W, bonded to 4 F, and to Mo of the surface; its sort is unchecked against measurements", "r²SCAN": 32.94, "RPBE": 32.85, "PBEsol": 32.83}, {"member": "2", "note": "4f7/2 of W in F3W, bonded to 3 F, and to 2 Mo of the surface; its sort is unchecked against measurements", "r²SCAN": 31.97, "RPBE": 31.93, "PBEsol": 31.93}], "agreement": {"margin": 0.1, "all methods": {"on_each_member's_sign": {"agree": 3, "disagree": 0}, "on_each_pair's_order": {"agree": 2, "disagree": 0, "too_close_to_tell": 1}}, "RPBE against r²SCAN": {"on_each_member's_sign": {"agree": 3, "disagree": 0}, "on_each_pair's_order": {"agree": 2, "disagree": 0, "too_close_to_tell": 1}, "mean_difference": -0.0667, "mean_absolute_difference_as_percent_of_the_mean_size": 0.2, "mean_absolute_difference_in_changes_between_members_as_percent_of_their_mean_size": 5.2}, "PBEsol against r²SCAN": {"on_each_member's_sign": {"agree": 3, "disagree": 0}, "on_each_pair's_order": {"agree": 2, "disagree": 0, "too_close_to_tell": 1}, "mean_difference": -0.0833, "mean_absolute_difference_as_percent_of_the_mean_size": 0.3, "mean_absolute_difference_in_changes_between_members_as_percent_of_their_mean_size": 7.2}}}, {"quantity": "F 1s binding energy from the Fermi level, in eV", "methods_and_checks": ["Plane-wave PAW DFT in VASP 6.6.1, as the difference of total energies with and without a core hole, corrected on a surface for the hole's periodic images. Each functional takes the same structure, which r²SCAN+rVV10 in our DFT code relaxed, mostly from a learned potential's proposal. Each element's binding energies are tied to one measured line, so the functionals' agreement on their size shows little, and it's their changes between members that test them. The runs have a frozen core, and on our test molecules r²SCAN's 2p shifts of Al, Si, P and S were on average 6 to 7% larger than all-electron PySCF's, by up to 0.6 eV, and some metals' were off by as large a share or more. A small shift whose initial- and final-state parts nearly cancel can be off by a larger one. A member with unlike atoms of an element gives the sort that its note names. Unless the quantity names an element, that atom can be of another element from one member to the next, as the one that binds comes first. Outside metals each face has its own zero, its vacuum level, so a change of binding energy between faces includes that of their potentials, and spectra wouldn't show it as it stands. Members can differ in their site and coverage, and their own records have the known errors."], "members": [{"member": "0", "note": "1s of F, bonded to 3 Mo of the surface; its own record has a doubt; its sort is unchecked against measurements", "r²SCAN": 684.66, "RPBE": 684.61, "PBEsol": 684.74}, {"member": "1", "note": "1s of F, bonded to 3 Mo of the surface; its sort is unchecked against measurements", "r²SCAN": 684.65, "RPBE": 684.6, "PBEsol": 684.73}, {"member": "2", "note": "1s of F, bonded to 3 Mo of the surface; its sort is unchecked against measurements", "r²SCAN": 684.6, "RPBE": 684.54, "PBEsol": 684.67}], "agreement": {"margin": 0.1, "all methods": {"on_each_member's_sign": {"agree": 3, "disagree": 0}, "on_each_pair's_order": {"agree": 0, "disagree": 0, "too_close_to_tell": 3}}, "RPBE against r²SCAN": {"on_each_member's_sign": {"agree": 3, "disagree": 0}, "on_each_pair's_order": {"agree": 0, "disagree": 0, "too_close_to_tell": 3}, "mean_difference": -0.0533, "mean_absolute_difference_as_percent_of_the_mean_size": 0.0, "mean_absolute_difference_in_changes_between_members_as_percent_of_their_mean_size": null}, "PBEsol against r²SCAN": {"on_each_member's_sign": {"agree": 3, "disagree": 0}, "on_each_pair's_order": {"agree": 0, "disagree": 0, "too_close_to_tell": 3}, "mean_difference": 0.0767, "mean_absolute_difference_as_percent_of_the_mean_size": 0.0, "mean_absolute_difference_in_changes_between_members_as_percent_of_their_mean_size": null}}}, {"quantity": "shift from the substrate's own line, of a surface atom that the species has changed, in eV", "methods_and_checks": ["Plane-wave PAW DFT in VASP 6.6.1, as the difference of total energies with and without a core hole, corrected on a surface for the hole's periodic images. Each functional takes the same structure, which r²SCAN+rVV10 in our DFT code relaxed, mostly from a learned potential's proposal. Each element's binding energies are tied to one measured line, so the functionals' agreement on their size shows little, and it's their changes between members that test them. The runs have a frozen core, and on our test molecules r²SCAN's 2p shifts of Al, Si, P and S were on average 6 to 7% larger than all-electron PySCF's, by up to 0.6 eV, and some metals' were off by as large a share or more. A small shift whose initial- and final-state parts nearly cancel can be off by a larger one. A member with unlike atoms of an element gives the sort that its note names. Unless the quantity names an element, that atom can be of another element from one member to the next, as the one that binds comes first. Outside metals each face has its own zero, its vacuum level, so a change of binding energy between faces includes that of their potentials, and spectra wouldn't show it as it stands. Members can differ in their site and coverage, and their own records have the known errors."], "members": [{"member": "0", "note": "3d5/2 of surface Mo bonded to 10 Mo, and to F of the species; its own record has a doubt; its sort is unchecked against measurements", "r²SCAN": -0.12, "RPBE": -0.13, "PBEsol": -0.12}, {"member": "1", "note": "3d5/2 of surface Mo bonded to 10 Mo, and to F of the species; its sort is unchecked against measurements", "r²SCAN": -0.03, "RPBE": -0.05, "PBEsol": -0.04}, {"member": "2", "note": "3d5/2 of surface Mo bonded to 10 Mo, and to 2 F of the species; its sort is unchecked against measurements", "r²SCAN": 0.09, "RPBE": 0.07, "PBEsol": 0.09}], "agreement": {"margin": 0.1, "all methods": {"on_each_member's_sign": {"agree": 1, "disagree": 0, "too_close_to_tell": 2}, "on_each_pair's_order": {"agree": 2, "disagree": 0, "too_close_to_tell": 1}}, "RPBE against r²SCAN": {"on_each_member's_sign": {"agree": 1, "disagree": 0, "too_close_to_tell": 2}, "on_each_pair's_order": {"agree": 2, "disagree": 0, "too_close_to_tell": 1}, "mean_difference": -0.0167, "mean_absolute_difference_as_percent_of_the_mean_size": null, "mean_absolute_difference_in_changes_between_members_as_percent_of_their_mean_size": 4.8}, "PBEsol against r²SCAN": {"on_each_member's_sign": {"agree": 1, "disagree": 0, "too_close_to_tell": 2}, "on_each_pair's_order": {"agree": 2, "disagree": 0, "too_close_to_tell": 1}, "mean_difference": -0.00333, "mean_absolute_difference_as_percent_of_the_mean_size": null, "mean_absolute_difference_in_changes_between_members_as_percent_of_their_mean_size": 4.8}}}]}